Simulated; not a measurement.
{"formula": "VPt12Zn3", "space_group": "P4/mmm", "property": "relaxed structure and formation energy", "method": {"name": "r²SCAN", "program": "our DFT code", "known_error": "On magnetic metals in our tests, it missed measured formation enthalpies by 0.08 eV per atom and volumes by 2% on average. Its competing phases and elements may have used any of our builds. Put on one zero, their energies agreed within 0.13 meV per atom in nine of ten, but about one magnetic run in fifty ended in another state."}, "notes": ["A learned potential took the relaxation's first steps, and DFT finished it. No distortion of lower symmetry was looked for, except any that an order of spins or orbitals brings, so the crystal may be unstable against one.", "The values with spin–orbit coupling rest on a further run, with no atom moved and the spins started along c. All the others leave it out. In our tests on six compounds, our DFT code and VASP differed by 0.01 eV per atom on average in the coupling's effect on the formation energy.", "The hull is built from a list of measured and predicted phases of these elements, in the same method. Most of those were relaxed by a learned potential and then loosely by DFT, which in a few left the potential's cell as it was.", "In our tests the cohesive energies of 22 transition metals missed by 0.4 eV per atom on average, and a compound carries its elements' errors in proportion.", "The states at the Fermi level are averaged over about 0.1 eV.", "A label such as Pt1 counts that element's sites, in the structure's order.", "The formation energy is relative to bcc V, fcc Pt and hcp Zn.", "Our list of phases has no other structure of this formula, so none was compared.", "r²SCAN can give a metal moments that are too large, or that the real one lacks, and can choose the wrong order."], "caution": "Some of these results are doubtful; see the notes after them.", "values": {"formation_energy_eV_per_atom": -0.43, "energy_above_hull_meV_per_atom": 1, "cohesive_energy_eV_per_atom": 5.26, "band_gap_eV": 0.0, "states_at_fermi_level_per_eV_per_atom": 0.82, "unenhanced_sommerfeld_coefficient_mJ_per_K2_per_mol_of_atoms": 1.93, "density_g_per_cm3": 18.23, "volume_Å3_per_atom": 14.74, "magnetic_order": "antiferromagnetic", "kind_of_order_is_decided_in_this_method": false, "net_moment_μB_per_formula_unit": 0.0, "formation_energy_with_spin_orbit_eV_per_atom": -0.407, "band_gap_with_spin_orbit_eV": 0.0, "states_at_fermi_level_with_spin_orbit_per_eV_per_atom": 0.85, "dimensions_of_bonding": 3, "is_polar": false, "nearest_neighbours_Å": {"Pt–Pt": 2.72, "V–Pt": 2.72, "Pt–Zn": 2.73}, "neighbours": {"V": "12 Pt (8 at 2.72 and 4 at 2.75 Å) [cuboctahedron]", "Pt1": "8 Pt at 2.72 Å and 4 V at 2.75 Å [cuboctahedron]", "Pt2, Pt3 and Pt5": "4 Zn at 2.73 to 2.76 Å and 8 Pt at 2.75 to 2.77 Å [cuboctahedron]", "Pt4": "2 V at 2.72 Å, 8 Pt (2 at 2.72, 4 at 2.75 and 2 at 2.77 Å) and 2 Zn at 2.80 Å [cuboctahedron]", "Zn1 and Zn2": "12 Pt at 2.73 to 2.80 Å [cuboctahedron]"}, "shortest_distances_of_other_pairs_Å": {"Zn–Zn": 3.87, "V–V": 3.89, "V–Zn": 3.92}, "lowest_mixture_of_other_formulas": [{"formula": "VPt9Zn2", "space_group": "P4/mmm", "share_of_atoms": 0.75, "formation_energy_eV_per_atom": -0.453, "structure_is_from": "Alexandria"}, {"formula": "Pt3Zn", "space_group": "Pm-3m", "share_of_atoms": 0.25, "formation_energy_eV_per_atom": -0.364, "structure_is_from": "the Materials Project"}], "energy_above_that_mixture_meV_per_atom": 1}, "structure": {"cell": {"a": 3.891, "c": 15.577}, "sites": [["V", "1a", 0, 0, 0], ["Pt", "1c", 0.5, 0.5, 0], ["Pt", "1d", 0.5, 0.5, 0.5], ["Pt", "2h", 0.5, 0.5, 0.2486], ["Pt", "4i", 0, 0.5, 0.1223], ["Pt", "4i", 0, 0.5, 0.3747], ["Zn", "1b", 0, 0, 0.5], ["Zn", "2g", 0, 0, 0.2519]], "relaxed_in": "r²SCAN", "before_relaxation": {"source": "a calculated one from the Alexandria database", "space_group": "P4/mmm", "cell": {"a": 3.926, "c": 15.681}, "sites": [["V", "1a", 0, 0, 0], ["Pt", "1c", 0.5, 0.5, 0], ["Pt", "1d", 0.5, 0.5, 0.5], ["Pt", "2h", 0.5, 0.5, 0.2482], ["Pt", "4i", 0, 0.5, 0.1211], ["Pt", "4i", 0, 0.5, 0.3746], ["Zn", "1b", 0, 0, 0.5], ["Zn", "2g", 0, 0, 0.2517]]}}, "notes_on_the_results": {"notes": ["The relaxed crystal is itself among the listed phases, one from Alexandria.", "The magnetic order is undecided, since the lowest states are too close to rank with confidence."]}, "run_times": {"relaxation_and_ground_state": ["The learned potential PET-OMat, first guess at the structure, which DFT may not use (16 atoms): 8 s on 4 vCPUs (AMD EPYC).", "Our DFT code, r²SCAN single point, 4 runs (16 atoms): from 15 s (243 k-points, light settings) to 33 s (196 k-points, spin-polarised, light settings) on 4 vCPUs, summing to 92 s.", "Our DFT code, r²SCAN single point, 11 runs (spin-polarised): from 12 s (16 atoms, 256 k-points, light settings) to 99 s (64 atoms, 64 k-points, light settings) on 16 vCPUs (AMD EPYC), summing to 7.8 min.", "Our DFT code, r²SCAN relaxation (16 atoms, 196 k-points, spin-polarised, 4 steps): 15 s on 16 vCPUs (AMD EPYC).", "Our DFT code, r²SCAN single point with band energies (32 atoms, 576 k-points, bands at 77 k-points, spin-polarised): 2.4 min on 16 vCPUs (AMD EPYC).", "Our DFT code, r²SCAN single point with density of states (32 atoms, 64 k-points, 512-point k-mesh for the density of states, spin-polarised): 87 s on 16 vCPUs (Intel Xeon).", "Our DFT code, r²SCAN+SOC single point with density of states (32 atoms, 64 k-points, 512-point k-mesh for the density of states): 4.1 min on 16 vCPUs (AMD EPYC).", "Together these used 4.4 vCPU-hours."]}}